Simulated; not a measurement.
{"material": "amorphous Si₈₁La₁₉ oxynitride with 29% N", "family": "silicate, aluminate and oxynitride glasses", "design": {"Al": 0, "Mg": 0, "Sr": 0, "La": 19, "Y": 0, "Sc": 0, "Ta": 0, "Ti": 0, "nitrogen": 29}, "nominal_atomic_percent": {"Si": 30.41, "La": 7.13, "O": 44.35, "N": 18.11}, "method": "A learned potential (a NEP fitted to r²SCAN) cooled 16 melts of about 401 atoms from 4097 K at 7 K/ps in LAMMPS. Anions were kept from pairing in the melts, and any percentage of N in the name is of the anions. The densities and neighbours are the potential's, at 300 K, over the 16 that stayed amorphous. The mean coordination counts the anions around a cation, which lie within 3.2 Å of La and 2.1 Å of Si, or 0.1 Å more for nitrogen. The neighbours are counted in the same way. The rest are means over small cells, which the potential quenched faster. r²SCAN in the DFT code relaxed the atoms without spin, in a cell whose volume the potential had set, and HSE06 was run on the result. A gap lies between a cell's highest filled and lowest empty levels at Γ, so tail and defect states count. The formation energy is from the elements' crystals and O₂ and N₂ molecules, with no correction. The quench is many orders of magnitude faster than any real melt's, and the glass has no hydrogen or pores, so a deposited film may be denser or lighter. This composition may crystallise, unmix or lose nitrogen when it is really melted.", "check_against_measurements": {"summary": "This method's density was compared with 56 measurements on bulk silicate, aluminate and oxynitride glasses, of which 23 were new after the potential's last refit. It was 4% low on average and 11% low at worst, in the only glass with Ta, and a change between two glasses was off by 3.7% (root mean square). Only one glass had Ti, and every one with nitrogen also had Mg, Sr, Sc, Y or La. The number density is the same quantity over the known mean mass, so it has the same errors. No deposited film was compared, and nor was any gap, formation energy or coordination number.", "properties": {"density": {"bar": "met", "least_change_taken_as_resolved": "8%"}, "number density": {"bar": "met", "least_change_taken_as_resolved": "8%"}}}, "density_g_per_cm3": {"mean": 3.407, "standard_error": 0.015}, "atoms_per_nm3": {"mean": 73.065, "standard_error": 0.299}, "mean_coordination": {"mean": 4.553, "standard_error": 0.013}, "formation_energy_ev_per_atom": {"mean": -2.456, "standard_error": 0.022}, "r2scan_gap_ev": {"mean": 3.326, "standard_error": 0.162}, "hse06_gap_ev": {"mean": 4.543, "standard_error": 0.123}, "each_glass_density_g_per_cm3": [3.444, 3.339, 3.464, 3.516, 3.348, 3.346, 3.414, 3.398, 3.402, 3.445, 3.395, 3.362, 3.395, 3.358, 3.354, 3.526], "neighbours": {"La": {"O": {"number": 5.243, "distance_angstrom": 2.592}, "N": {"number": 1.654, "distance_angstrom": 2.678}}, "Si": {"O": {"number": 2.473, "distance_angstrom": 1.645}, "N": {"number": 1.531, "distance_angstrom": 1.726}}}, "small_cells": {"asked": 6, "relaxed": 6, "with_hse06": 6, "whose_relaxation_ended_early": 0, "with_crystalline_order": 0}, "run_times": ["a learned potential's quench at 7 K/ps in LAMMPS, 4 melts to a run, 4 runs (400 to 402 atoms): 4,131 to 5,587 s each on 4 vCPUs (AMD EPYC).", "a learned potential's quench of 6 small cells in LAMMPS (80 atoms): 349 s on 4 vCPUs (AMD EPYC).", "r²SCAN relaxation, 6 runs (77 to 80 atoms): 33 to 83 s each on 16 vCPUs (AMD EPYC, Intel Xeon).", "r²SCAN single point, 6 runs (77 to 80 atoms): 5 to 10 s each on 16 vCPUs (AMD EPYC).", "HSE06 single point, 6 runs (77 to 80 atoms): 12 to 23 s each on 16 vCPUs (AMD EPYC, Intel Xeon)."]}